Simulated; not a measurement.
{"formula": "ZrTiInN", "space_group": "P-3m1", "property": "electric field gradients and quadrupole couplings", "method": {"name": "r²SCAN", "program": "dft", "known_error": "In our tests on 74 crystals, 83 quadrupole couplings of various elements lay typically 10% from the measured ones, and within 25% four times in five, though small ones can be far off."}, "notes": ["The gradients are for atoms at rest. Vzz is the tensor's principal value of largest size. A coupling is the size of eQVzz/h, for the isotope's tabulated quadrupole moment Q (Stone, IAEA, INDC(NDS)-0833, 2021). A site's number counts its element's sites in the structure's order.", "Spin–orbit coupling is left out, which can move the gradients at and beside In. In our tests it moved some heavy elements' by next to nothing, and Bi's in Bi₂Se₃ by over half."], "caution": "Some of these results are doubtful; see the notes after them.", "values": {"sites": {"Zr": {"Vzz_1e21_V_per_m2": 2.96, "asymmetry": 0.0, "isotope": "91Zr", "quadrupole_coupling_size_MHz": 12.6, "highest_NQR_line_MHz": 3.78}, "Ti": {"Vzz_1e21_V_per_m2": 1.8, "asymmetry": 0.0, "isotope": "49Ti", "quadrupole_coupling_size_MHz": 10.7, "highest_NQR_line_MHz": 2.3}, "In": {"Vzz_1e21_V_per_m2": -24.1, "asymmetry": 0.0, "Vzz_axis": "along c", "isotope": "115In", "quadrupole_coupling_size_MHz": 450, "highest_NQR_line_MHz": 74.9}, "N1": {"Vzz_1e21_V_per_m2": 0.3, "asymmetry": 0.0, "isotope": "14N", "quadrupole_coupling_size_MHz": 0.15, "highest_NQR_line_MHz": 0.112}, "N2": {"Vzz_1e21_V_per_m2": -0.57, "asymmetry": 0.0, "isotope": "14N", "quadrupole_coupling_size_MHz": 0.282, "highest_NQR_line_MHz": 0.212}}}, "structure": {"cell": {"a": 3.194, "c": 14.449}, "sites": [["Zr", "2d", "1/3", "2/3", 0.0893], ["Ti", "2d", "1/3", "2/3", 0.4277], ["In", "2d", "1/3", "2/3", 0.736], ["N", "1a", 0, 0, 0], ["N", "1b", 0, 0, 0.5]], "relaxed_in": "r²SCAN", "starting_structure": "a calculated one, made by putting other elements into a structure from the Materials Project or the Crystallography Open Database and relaxing it with the learned potential PET-OMat"}, "ground_state": {"method": "r²SCAN", "program": "dft", "energy_above_hull_meV_per_atom": 27, "magnetic_order": "none"}, "notes_on_the_results": {"notes": ["By Löwdin's projections, In's p orbital along the axis of Vzz holds 1.07 electrons, and the two across it 0.65 each on average. These counts move charge from anions to cations, so they compare only between sites with like neighbours, and to about 0.03 electron. In our tests such counts followed large changes of a gradient, but not always those of about 10%.", "At Zr, Ti, N1 and N2, a coarser mesh of k-points may change the gradient by up to a quarter, or by 0.04 × 10²¹ V/m² where it is small."]}, "run_times": {"this_property": ["r²SCAN single point with electric field gradients, 2 runs (8 atoms): 12 s (1,800 k-points) and 15 s (3,528 k-points) on 16 vCPUs (AMD EPYC).", "r²SCAN single point (8 atoms, 882 k-points): 25 s on 4 vCPUs (AMD EPYC).", "Together these used 8.9 vCPU-minutes."]}}